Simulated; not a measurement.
{"formula": "Pt2CuAu8", "space_group": "C2/m", "property": "Bader charges", "method": {"name": "r²SCAN, with Bader's analysis of the density", "program": "our DFT code", "known_error": "In our tests on over 100 crystals, our DFT code's and VASP's mean charges of an element differed by 0.01 e in the median, and by about 0.3 e at most, in perchlorates, where our DFT code's match a calculation with all the electrons."}, "notes": ["A Bader charge is not an oxidation state: in a salt it's usually smaller, and in an alloy it also counts how the atoms share the space.", "Our own script averages the atoms' charges, and gives any maximum of the density on a bond between two like atoms of a non-metal or metalloid to those atoms.", "Electrons between the atoms, as in an electride, count as an atom's unless the density has a maximum there.", "The values leave out spin–orbit coupling."], "values": {"mean_charges_e": {"Pt": -0.09, "Cu": 0.45, "Au": -0.03}, "mean_basin_volumes_Å3": {"Pt": 16.9, "Cu": 11.4, "Au": 17.1}}, "structure": {"cell": {"a": 14.608, "b": 4.06, "c": 6.351, "beta": 104.67}, "sites": [["Pt", "4i", 0.2736, 0, 0.3674], ["Cu", "2a", 0, 0, 0], ["Au", "4i", 0.0908, 0, 0.4497], ["Au", "4i", 0.1803, 0, 0.9108], ["Au", "4i", 0.3645, 0, 0.8172], ["Au", "4i", 0.4548, 0, 0.2636]], "relaxed_in": "r²SCAN", "starting_structure": "a calculated one from the Alexandria database"}, "ground_state": {"method": "r²SCAN", "program": "our DFT code", "energy_above_hull_meV_per_atom": 48, "magnetic_order": "none"}, "run_times": {"this_property": ["Our DFT code, r²SCAN single point with Bader charges (11 atoms, 540 k-points): 39 s on 16 vCPUs (Intel Xeon)."]}}